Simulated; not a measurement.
{"formula": "C44H24N4", "space_group": "P-1", "property": "refractive index and optical absorption", "method": {"name": "r²SCAN+rVV10 by independent particles, moved to HSE06's gap, without excitons, local fields, phonons or spin–orbit coupling", "program": "dft", "known_error": "In our tests on three crystals of molecules or rare-gas atoms the refractive index was 6 to 9% too high, partly because their relaxed cells are denser than the measured ones."}, "notes": ["Local fields, which are strong in a molecule or a molecular ion, would lower the index most along its bonds, and can halve the birefringence.", "The onsets rest on HSE06's gap, which is too narrow in such crystals, and leave out excitons, which lower a real edge and so take back much of that error, or reverse it. In our two tests, that gap lay 0.3 and 0.4 eV above the measured edge of absorption.", "Coordinates of k are in the reciprocal axes of the conventional cell."], "caution": "The crystal's structure or ground state is in some doubt; see the notes after the results.", "structure": {"cell": {"a": 6.795, "b": 10.045, "c": 11.804, "alpha": 107.83, "beta": 107, "gamma": 93.82}, "sites": [["C", "2i", 0.0106, 0.0637, 0.4868], ["C", "2i", 0.0346, 0.8116, 0.6643], ["C", "2i", 0.0547, 0.3155, 0.434], ["C", "2i", 0.0576, 0.9394, 0.6403], ["C", "2i", 0.0994, 0.1951, 0.587], ["C", "2i", 0.1201, 0.3197, 0.5585], ["C", "2i", 0.1452, 0.0723, 0.7387], ["C", "2i", 0.1653, 0.1952, 0.7134], ["C", "2i", 0.2112, 0.7716, 0.0269], ["C", "2i", 0.2171, 0.0316, 0.1019], ["C", "2i", 0.2819, 0.6166, 0.3141], ["C", "2i", 0.2916, 0.656, 0.9688], ["C", "2i", 0.2928, 0.9098, 0.041], ["C", "2i", 0.2971, 0.1651, 0.1143], ["C", "2i", 0.3786, 0.7082, 0.44], ["C", "2i", 0.4088, 0.6491, 0.5368], ["C", "2i", 0.4153, 0.9141, 0.3722], ["C", "2i", 0.4392, 0.8535, 0.4693], ["C", "2i", 0.453, 0.675, 0.9222], ["C", "2i", 0.4574, 0.9304, 0.9931], ["C", "2i", 0.4626, 0.1888, 0.0672], ["C", "2i", 0.4738, 0.0556, 0.4021], ["H", "2i", 0.0719, 0.4128, 0.4135], ["H", "2i", 0.0838, 0.7551, 0.0618], ["H", "2i", 0.0889, 0.8129, 0.7609], ["H", "2i", 0.0927, 0.015, 0.1388], ["H", "2i", 0.1987, 0.0743, 0.8353], ["H", "2i", 0.1903, 0.4198, 0.6345], ["H", "2i", 0.2337, 0.2955, 0.7897], ["H", "2i", 0.2258, 0.5505, 0.9599], ["H", "2i", 0.2377, 0.2565, 0.1607], ["H", "2i", 0.3519, 0.8457, 0.2744], ["H", "2i", 0.457, 0.1009, 0.3282], ["H", "2i", 0.4845, 0.4149, 0.1238], ["N", "2i", 0.1997, 0.5455, 0.2098], ["N", "2i", 0.4366, 0.6047, 0.6189]], "relaxed_in": "r²SCAN+rVV10", "starting_structure": "a measured one from the Crystallography Open Database"}, "values": {"refractive_index_at_long_wavelengths": 2.24, "electronic_permittivity": 5.17, "refractive_index_at_589_nm": 2.34, "refractive_index_at_589_nm_by_polarisation": {"at 38° from a": 1.44, "nearly perpendicular to the ab plane": 2.05, "at 41° from b": 3.39}, "birefringence_at_long_wavelengths": 0.892, "birefringence_at_589_nm": 1.944, "abbe_number": null, "onset_of_direct_absorption_at_1_per_μm_eV": 0.88, "onset_above_band_gap_eV": 0.15, "onset_of_direct_absorption_at_10_per_μm_eV": 1.82, "direct_absorption_at_589_nm_per_μm": 16, "efficiency_of_an_ideal_solar_cell_0.5_μm_thick_by_direct_absorption_percent": 14.8}, "ground_state": {"method": "r²SCAN+rVV10", "program": "dft", "energy_above_hull_meV_per_atom": 227, "magnetic_order": "none"}, "notes_on_the_results": {"notes": ["Every transition is moved up by 0.43 eV, which makes the least direct gap 0.86 eV, as in HSE06. The band gap in HSE06 is 0.73 eV, and without phonons nothing is absorbed between the two.", "The transition across r²SCAN+rVV10's least direct gap, at the zone-boundary point k = (0.5, −0.5, 0), is forbidden or nearly so: its Kane energy 2|p|²/m is under 0.01 eV. The first transition at that point whose mean Kane energy is 1 eV or more lies 2.18 eV higher.", "Some polarisation reaches 1 per μm at 0.86 eV, and each has done so by 1.87 eV. But they don't all reach it at once until 3.20 eV.", "Up to 8 eV, the mean ε₂, smoothed by 0.1 eV, has 7 peaks, of which the lowest in energy and the most prominent are 1.7 at 1.2 eV, 6.1 at 2.0 eV, 8.8 at 3.2 eV and 4.6 at 6.4 eV.", "Light of 589 nm lies above the direct gap, so the index there is the real part of a complex one, which we haven't tested and which can change fast with the wavelength. The mean index doesn't rise from 656 nm to 486, where it is 2.82 and 1.90, so it has no Abbe number.", "The mean indices, the absorption, its onsets and the efficiency are from n and k averaged over the three principal polarisations, whose permittivities are the eigenvalues of the complex tensor. The electronic permittivity is the mean of those eigenvalues in the static limit, and so needn't be the mean index squared. At 589 nm the three polarisations have indices of 1.52, 2.07 and 3.43, and coefficients 4πk/λ of 1.8, 0.18 and 46 per μm. The principal polarisations aren't all linear here, so their indices differ from those of linear ones, which give the birefringence. The onsets that are given for single polarisations are for linear ones, which needn't be these. Where the polarisations differ much, a real film or powder can be far from their mean, depending on its grains' size and orientation.", "Sunlight (AM1.5G) offers 58.7 mA/cm² above the band gap of 0.73 eV, of which a film 500 nm thick on a mirror, with no reflection at its front, absorbs 36.4 by direct transitions. With only the radiative loss of a perfect absorber with that gap, a film's efficiency would be 14.8%.", "At photon energies where a polarisation has a negative ε₁ and an ε₂ under 0.05, it reflects light and hardly absorbs it, so its k counts as zero in the absorption, the onsets and the efficiency.", "The remaining notes are on the crystal's structure and ground state.", "In r²SCAN+rVV10, a gap as narrow as this crystal's is often half the real one, or less."]}, "run_times": {"this_property": ["HSE06 single point with band energies (72 atoms, 12 k-points, bands at 6 k-points): 24 s on 32 vCPUs (AMD EPYC).", "r²SCAN+rVV10 single point with independent-particle optics (72 atoms, 54 k-points, 284 bands, k·p interpolation between the k-points): 2.0 min on 16 vCPUs (AMD EPYC).", "r²SCAN+rVV10 single point with independent-particle optics (72 atoms, 54 k-points, 1 k-point for the optics, 79 empty bands): 1.7 min on 16 vCPUs (Intel Xeon).", "Together these used 71 vCPU-minutes."]}}